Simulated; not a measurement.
{"material": "amorphous SiO₂/largely crystalline HfO₂ with an oxide layer of 75% Ca and 25% Mg", "family": "dipole layers between amorphous silica and largely crystalline hafnia", "design": {"dopant": "Ca", "codopant": "Mg", "share": 25}, "added_cations_1e14_per_cm2": {"Ca": 5.44, "Mg": 1.81}, "method": "Learned potentials made this structure. NEP89 quenched the two films, and PET-MAD relaxed them, and then, with every mass set to 25 u, melted the middle of the stack at 5000 K, held it at 3200 K for 4.5 ps, cooled it to 1400 K in 9 ps and then to 100 K, and relaxed it. r²SCAN at 500 eV (PAW, Γ point, dipole correction) then relaxed it for up to 12 steps, towards 0.12 eV/Å. Atoms tagged 0 stayed where the potentials put them, and those tagged 2 moved as one body. The undoped stacks' and crystalline oxides' values were calculated beforehand in the DFT code, with the same PAW files. A threshold shift is the vacuum step of a blank, which is the same stack with a layer of HfO₂, less this stack's.", "check_against_measurements": "This method missed its check: for six elements, differences between mean shifts were 0.32 V off, where 0.25 was allowed and predicting no change gives 0.44. That supports a large change's direction, and not its size. The other quantities are unchecked. No measured shift was compared for Ca.", "limits": "There is no silicon channel, gate metal or fixed charge, and the layer was put at the interface by hand. The potentials have no explicit long-range electrostatics. PET-MAD's energies favour large dipoles more than r²SCAN's do, so it probably exaggerates differences between layers. The slab's free faces can set its gap. The melt's height is fixed by an assumed volume for each oxide, which the added thickness mostly repeats.", "note": "This is one small glass. Its step scatters from glass to glass by 0.6 to 1.2 V, depending on the layer, so only the mean of many is a prediction. A state's shares are as the DFT code divides it among the atoms, and another division would give other shares.", "zero_of_the_shifts": "The blank only adds HfO₂ to HfO₂, which should shift nothing, yet its vacuum step lies 0.26 ± 0.05 V from that of the stack with no layer, for an unknown cause. So the zero of these shifts is unsure by about that much, and those from the blank were mostly more negative than the measured ones.", "threshold_shift_of_all_cells_V": {"mean": -0.756, "standard_error": 0.079, "cells": 127, "mean_from_the_stack_with_no_layer": -0.495}, "r2SCAN": {"vacuum_step_hafnia_less_silica_eV": -0.68, "slab_gap_eV": 3.759, "highest_filled_state_shares": {"O": 0.94, "Si": 0.0, "Hf": 0.03, "Mg": 0.0, "Ca": 0.02}, "lowest_empty_state_shares": {"O": 0.46, "Si": 0.0, "Hf": 0.54, "Mg": 0.0, "Ca": 0.0}, "threshold_shift_V": -0.374, "largest_force_left_eV_per_angstrom": 0.27, "dopants": {"Ca": {"effective_coordination_number": 4.61, "oxygen_bond_angstrom": 2.338, "share_of_its_oxygens_on_Si": 0.52, "share_of_its_oxygens_on_Hf": 0.52}, "Mg": {"effective_coordination_number": 3.97, "oxygen_bond_angstrom": 1.969, "share_of_its_oxygens_on_Si": 0.5, "share_of_its_oxygens_on_Hf": 0.62}}, "Si_O_Si_bridges": 43, "oxygens_on_one_Si": 10, "O_O_bonds": 0}, "structure_from_the_learned_potentials": {"cell_angstrom": [10.5, 10.5, 28.0], "elements": "O Si O O O Si Si Si Si O O Si O O Si O O Si O O O Si O O O O O Si Si Si O O O O O Si O Si O Si O O O Si Si O O O Si Si O O Si O Si O O O O O O Si O O Si O O O O O O Si Hf O O Hf O Hf O Hf O O Hf O Hf O O O O O Hf Hf Hf O O Hf O O O Hf O Hf O Hf O O O O Hf Hf Hf Hf O Hf O O O Hf O O O O O Hf O Hf O O O O Hf O O O O Hf O O O O O Hf O O Mg O O Ca O Ca Ca Mg O Ca O Ca O O Ca O", "tags": "0001011010000111101011011110001101000101110000011001111010000110010101112222112111222211111122212211222211112211122221122121221111122111212222111111111111111111", "positions_angstrom": [[9.705, 2.914, 5.094], [5.353, 4.503, 6.504], [2.316, 9.972, 5.618], [6.251, 3.383, 10.233], [0.91, 6.389, 7.434], [9.212, 7.238, 12.162], [6.117, 2.26, 13.69], [0.956, 6.766, 5.835], [3.019, 7.69, 10.861], [6.154, 0.969, 7.7], [7.594, 1.298, 5.532], [10.492, 2.656, 8.244], [0.578, 3.699, 7.148], [7.126, 8.54, 9.825], [4.884, 2.592, 10.855], [1.83, 7.461, 9.768], [2.205, 10.26, 10.048], [9.18, 1.547, 5.87], [5.63, 10.398, 9.936], [6.654, 5.392, 6.125], [1.423, 4.43, 12.125], [2.222, 10.373, 11.692], [1.204, 1.643, 8.622], [0.704, 0.219, 12.164], [9.508, 8.835, 12.05], [5.615, 1.923, 12.131], [0.074, 6.553, 12.754], [7.882, 5.614, 7.13], [3.874, 9.891, 6.155], [2.011, 6.292, 8.62], [2.156, 5.902, 14.3], [6.436, 6.078, 9.885], [5.508, 2.968, 5.987], [3.222, 6.221, 11.533], [10.183, 0.298, 5.52], [0.75, 9.684, 6.084], [4.953, 0.424, 5.452], [7.682, 7.094, 9.495], [9.308, 1.839, 7.469], [2.589, 4.779, 11.069], [10.077, 10.347, 9.804], [3.795, 3.716, 11.247], [0.666, 5.363, 5.012], [6.073, 1.426, 6.134], [3.725, 6.947, 6.317], [9.153, 5.271, 6.286], [5.13, 4.514, 8.125], [2.141, 4.918, 9.488], [0.885, 5.273, 13.436], [10.303, 4.247, 5.827], [4.221, 5.457, 5.86], [9.783, 3.121, 9.57], [0.997, 0.101, 9.025], [8.585, 0.714, 11.708], [6.316, 4.626, 9.214], [3.804, 10.355, 7.719], [10.446, 4.505, 14.493], [2.442, 7.147, 5.381], [4.506, 8.368, 6.08], [0.769, 9.697, 7.717], [0.193, 8.203, 5.618], [5.819, 8.986, 10.707], [4.447, 8.179, 10.311], [7.91, 7.113, 7.781], [4.909, 0.551, 8.669], [2.527, 8.737, 12.035], [7.689, 4.542, 8.352], [4.324, 1.853, 9.501], [3.37, 6.848, 7.914], [3.23, 0.844, 12.364], [8.851, 6.755, 10.608], [9.828, 10.296, 11.412], [0.849, 6.524, 22.55], [0.84, 2.521, 20.982], [0.848, 5.047, 21.166], [4.347, 1.27, 22.562], [9.338, 1.112, 18.822], [2.485, 9.959, 17.006], [2.598, 5.373, 22.982], [0.6, 2.254, 18.829], [2.574, 2.712, 19.148], [4.347, 8.826, 17.006], [6.096, 3.933, 21.456], [6.099, 0.121, 22.988], [0.845, 1.266, 22.562], [7.845, 10.3, 21.168], [6.165, 8.885, 19.345], [9.581, 3.633, 19.422], [7.836, 5.963, 17.065], [0.292, 6.065, 17.097], [6.184, 4.814, 17.572], [3.962, 1.164, 19.281], [7.847, 6.522, 22.552], [4.343, 7.77, 20.974], [0.847, 10.302, 21.16], [9.376, 4.799, 17.827], [2.595, 2.563, 22.936], [7.842, 2.523, 20.976], [1.058, 0.731, 17.629], [9.556, 10.176, 17.326], [6.099, 7.812, 22.93], [7.846, 1.271, 22.56], [4.348, 10.298, 21.173], [2.597, 3.931, 21.46], [7.333, 0.619, 17.204], [4.0, 0.923, 17.3], [3.021, 9.715, 19.235], [6.22, 3.778, 19.26], [6.096, 9.184, 21.458], [9.596, 9.187, 21.446], [4.369, 7.887, 18.794], [5.707, 10.45, 16.28], [9.374, 6.326, 19.193], [4.347, 6.517, 22.557], [2.59, 7.815, 22.927], [9.589, 2.567, 22.938], [7.842, 7.772, 20.967], [0.6, 7.425, 18.701], [8.436, 8.487, 17.085], [9.598, 5.378, 22.98], [4.346, 5.046, 21.167], [0.782, 8.74, 17.152], [9.597, 7.818, 22.917], [4.244, 4.823, 14.488], [4.343, 2.519, 20.977], [2.595, 9.184, 21.452], [5.246, 1.302, 14.731], [0.188, 3.32, 17.159], [7.801, 3.425, 17.224], [6.122, 9.016, 12.246], [7.782, 7.645, 18.768], [9.598, 0.123, 22.978], [6.097, 5.371, 22.98], [9.571, 0.27, 15.482], [2.566, 6.996, 18.758], [7.518, 2.043, 18.81], [2.592, 0.121, 22.981], [5.865, 6.507, 18.594], [7.846, 5.05, 21.165], [0.849, 7.772, 20.964], [6.094, 2.564, 22.931], [9.595, 3.935, 21.461], [5.882, 1.12, 19.338], [9.604, 8.894, 19.307], [6.309, 7.768, 13.706], [4.548, 4.825, 16.456], [4.793, 6.708, 14.107], [9.353, 2.533, 15.222], [6.486, 9.212, 15.032], [8.042, 10.264, 13.732], [9.242, 7.039, 15.506], [3.27, 1.384, 14.234], [5.812, 3.836, 13.89], [8.099, 1.806, 9.847], [8.15, 7.116, 13.382], [3.066, 8.04, 14.185], [2.952, 3.287, 14.644], [7.644, 1.95, 13.978], [1.813, 4.486, 16.233], [2.73, 10.129, 15.09]]}, "structure_after_r2SCAN": {"cell_angstrom": [10.5, 10.5, 28.0], "elements": "O Si O O O Si Si Si Si O O Si O O Si O O Si O O O Si O O O O O Si Si Si O O O O O Si O Si O Si O O O Si Si O O O Si Si O O Si O Si O O O O O O Si O O Si O O O O O O Si Hf O O Hf O Hf O Hf O O Hf O Hf O O O O O Hf Hf Hf O O Hf O O O Hf O Hf O Hf O O O O Hf Hf Hf Hf O Hf O O O Hf O O O O O Hf O Hf O O O O Hf O O O O Hf O O O O O Hf O O Mg O O Ca O Ca Ca Mg O Ca O Ca O O Ca O", "tags": "0001011010000111101011011110001101000101110000011001111010000110010101112222112111222211111122212211222211112211122221122121221111122111212222111111111111111111", "positions_angstrom": [[9.705, 2.914, 5.094], [5.353, 4.503, 6.504], [2.316, 9.972, 5.618], [6.212, 3.394, 10.252], [0.91, 6.389, 7.434], [9.12, 7.234, 11.976], [5.954, 2.161, 13.823], [0.956, 6.766, 5.835], [3.01, 7.646, 10.811], [6.154, 0.969, 7.7], [7.594, 1.298, 5.532], [10.492, 2.656, 8.244], [0.578, 3.699, 7.148], [7.081, 8.545, 9.759], [4.846, 2.561, 10.879], [1.776, 7.424, 9.768], [2.14, 10.183, 10.035], [9.18, 1.547, 5.87], [5.575, 10.387, 9.959], [6.654, 5.392, 6.125], [1.295, 4.425, 11.861], [2.234, 10.285, 11.678], [1.204, 1.643, 8.622], [0.724, 0.121, 12.188], [9.331, 8.838, 11.893], [5.588, 1.978, 12.185], [-0.023, 6.596, 12.613], [7.882, 5.614, 7.13], [3.874, 9.891, 6.155], [2.011, 6.292, 8.62], [1.908, 5.764, 14.117], [6.409, 6.087, 9.864], [5.508, 2.968, 5.987], [3.214, 6.155, 11.421], [10.183, 0.298, 5.52], [0.75, 9.684, 6.084], [4.953, 0.424, 5.452], [7.641, 7.103, 9.431], [9.308, 1.839, 7.469], [2.562, 4.738, 10.94], [10.023, 10.457, 9.838], [3.745, 3.684, 11.294], [0.666, 5.363, 5.012], [6.073, 1.426, 6.134], [3.725, 6.947, 6.317], [9.153, 5.271, 6.286], [5.13, 4.514, 8.125], [2.192, 4.859, 9.359], [0.68, 5.196, 13.176], [10.303, 4.247, 5.827], [4.221, 5.457, 5.86], [9.812, 3.164, 9.568], [0.953, 0.106, 9.032], [8.716, 0.855, 11.894], [6.307, 4.622, 9.216], [3.804, 10.355, 7.719], [10.142, 4.322, 13.994], [2.442, 7.147, 5.381], [4.506, 8.368, 6.08], [0.769, 9.697, 7.717], [0.193, 8.203, 5.618], [5.751, 8.925, 10.623], [4.404, 8.127, 10.174], [7.91, 7.113, 7.781], [4.909, 0.551, 8.669], [2.588, 8.67, 12.004], [7.689, 4.542, 8.352], [4.32, 1.857, 9.495], [3.37, 6.848, 7.914], [3.255, 0.829, 12.218], [8.87, 6.729, 10.432], [9.819, 10.307, 11.466], [0.201, 6.242, 21.882], [0.193, 2.24, 20.314], [0.201, 4.765, 20.498], [3.699, 0.988, 21.894], [8.752, 0.818, 18.385], [1.775, 9.607, 16.409], [1.951, 5.091, 22.314], [-0.062, 1.96, 18.195], [1.936, 2.486, 18.434], [3.514, 8.368, 16.414], [5.448, 3.651, 20.788], [5.451, -0.16, 22.32], [0.197, 0.985, 21.894], [7.197, 10.018, 20.5], [5.492, 8.621, 18.565], [8.945, 3.368, 18.742], [7.193, 5.648, 16.488], [-0.202, 5.674, 16.588], [5.579, 4.474, 16.954], [3.257, 0.889, 18.618], [7.199, 6.241, 21.885], [3.696, 7.488, 20.306], [0.199, 10.02, 20.492], [8.755, 4.454, 17.086], [1.948, 2.282, 22.268], [7.194, 2.241, 20.308], [0.402, 0.357, 17.135], [8.927, 9.87, 16.839], [5.452, 7.531, 22.262], [7.198, 0.989, 21.892], [3.7, 10.016, 20.505], [1.949, 3.649, 20.792], [7.003, 0.216, 16.705], [3.26, 0.587, 16.651], [2.36, 9.395, 18.615], [5.545, 3.452, 18.656], [5.449, 8.903, 20.79], [8.948, 8.906, 20.778], [3.715, 7.431, 18.182], [5.177, 10.116, 16.183], [8.739, 5.98, 18.535], [3.7, 6.236, 21.889], [1.943, 7.534, 22.259], [8.941, 2.285, 22.27], [7.195, 7.491, 20.299], [-0.018, 7.039, 18.16], [7.915, 8.113, 16.441], [8.95, 5.096, 22.312], [3.698, 4.765, 20.499], [0.187, 8.295, 16.568], [8.949, 7.536, 22.249], [3.767, 4.586, 14.168], [3.696, 2.237, 20.309], [1.948, 8.902, 20.784], [5.026, 1.07, 14.661], [-0.405, 2.944, 16.478], [7.147, 3.082, 16.709], [6.024, 8.885, 12.166], [7.16, 7.266, 18.072], [8.95, -0.159, 22.31], [5.449, 5.089, 22.313], [9.246, -0.246, 14.944], [1.935, 6.534, 18.249], [6.949, 1.758, 18.205], [1.944, -0.161, 22.313], [5.275, 6.151, 18.052], [7.198, 4.768, 20.497], [0.201, 7.49, 20.296], [5.446, 2.282, 22.263], [8.947, 3.653, 20.793], [5.17, 0.815, 18.326], [8.986, 8.571, 18.672], [6.145, 7.436, 13.535], [3.767, 4.737, 16.146], [4.664, 6.311, 13.756], [9.646, 2.014, 14.224], [5.716, 8.876, 14.828], [7.479, 10.105, 13.561], [9.329, 7.041, 15.011], [3.041, 1.17, 14.158], [5.537, 3.653, 14.271], [8.149, 1.909, 10.004], [7.997, 7.019, 13.105], [3.201, 7.887, 14.154], [2.499, 3.027, 14.346], [7.477, 1.826, 14.005], [1.481, 4.185, 16.093], [2.152, 9.91, 14.544]]}, "run_times": ["melt and quench of 2 cells with the learned potential PET-MAD, 64 runs (160 atoms): 1,933 to 5,438 s each on 4 vCPUs (AMD EPYC, Intel Xeon).", "r²SCAN relaxation, 127 runs (160 atoms): 93 to 488 s each on 16 vCPUs (AMD EPYC, Intel Xeon).", "HSE06 single point, 4 runs (160 atoms): 426 to 916 s each on 16 vCPUs (AMD EPYC, Intel Xeon)."]}